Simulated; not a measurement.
{"film": "amorphous sp²-bonded BN", "guest": "Ta", "charge": "0", "method": "Plane-wave PAW DFT in our DFT code, at Γ, in fixed periodic cells with one added atom of the guest. Many starts were proposed by a learned potential, and r²SCAN found every structure here, with a cutoff of 330 eV, coarse grids and a held total spin. Energies are single points at those structures, with a free spin and the program's search for lower electronic states, in r²SCAN, r²SCAN+rVV10 and PBEsol at 570 eV, and in HSE06 and DD-PBE0 at 510 eV. (The cutoffs are smooth, and the program's warnings quote their upper ends, 10% higher.) Another method may prefer another site, spin or path than r²SCAN's. DD-PBE0 is PBE0 with 1/ε∞ of exact exchange, here 0.27. A full shell with a wide gap was tested for a magnetic state only in r²SCAN. There is no spin–orbit coupling, and no thermal or zero-point term. A cell's highest filled and lowest empty Kohn–Sham levels are given where they lie at the guest, shifted for its images, which can put them outside the gap.", "cells": "The film is modelled by 5 periodic cells, with no surface, which were chosen from 12 for a low energy and a wide gap. Each was built from chosen groups, with no dangling bond, by Wooten, Winer and Weaire's bond switching on our own rough springs, at a chosen 2.1 g/cm³, so its chemistry is assumed, and a deposited film has more defects. The learned potential PET-MAD-S 1.6 then relaxed each, with or without a brief anneal, and kept whichever of 20 or more local disturbances lowered it, and r²SCAN+rVV10 relaxed it to zero stress. This record uses 3 of them.", "check_against_measurements": "This film and charge haven't been checked. In the method's main check, which it missed, singly charged ions' barriers in SiO₂ and As₂Se₃ were about a quarter too low. Six looser comparisons were from 56% too low to 31% too high, and four disputed or doubtful measurements were missed by factors of 2 to 9.", "known_errors": "Cells' barriers scatter by a median 21% of their mean. A missed chain leaves a barrier too high, and a missed site too low. Searched twice as hard from another seed, 11 barriers under 2.8 eV moved by a mean of 7% (37% at worst). Higher ones are usually too high: 11 moved by a mean of 12% (39% at worst), mostly downwards. The RPA, at r²SCAN's structures, differed from 113 full shells' barriers by a mean of 4%, and VASP's r²SCAN from 14 barriers by 1%. In cells four times as large, 9 barriers at charge +1 moved by a mean of 1.4%, and 3 other saddles weren't found again. Real films have rarer and deeper traps, and other defects, than a few small cells do.", "film_alone": {"atoms_in_a_cell": {"B": 66, "N": 66}, "density_g_per_cm3": 2.14, "r²SCAN_permittivity_at_Γ_as_a_median_of_three_cells": {"static": 5.74, "optical": 3.69}, "gap_at_Γ_eV": {"r²SCAN": 2.53, "r²SCAN+rVV10": 2.5, "PBEsol": 1.99, "HSE06": 3.39, "DD-PBE0": 4.33}, "flaws_summed_over_these_cells": {"B with 4 bonds": 2}}, "definitions": "A cell's barrier is the highest top on the lowest chain of hops found that takes the guest from its lowest site to a site at least 10 Å away, and counts from the lowest site. The search, in r²SCAN, pulled the guest from the low sites in many directions, ran elastic bands between some of them, converged the saddles that mattered, and relaxed to both sides of each. The other methods were run only at the first site and r²SCAN's one or two highest tops, so they can miss their own highest. It's that atom's own barrier, with no field and no other defect. The charge is the whole cell's, and the barrier has no correction for its images. The film's strain energy is that of its atoms as they stand, with the guest taken away, over the untouched film. Its lasting change compares the last site with the first, each emptied and relaxed. Two of the film's atoms count as bonded up to 0.33 Å over their covalent radii's sum, unless both are Si, Ge, B or P and they share two or more N, O or C neighbours. A bond is listed as broken or made only if their distance also changes by over 0.5 Å, and a metal's contacts with metals, Si or Ge aren't listed.", "this_charge's_mean_energy_over_the_stablest_at_mid-gap_eV": {"r²SCAN": 0.0, "HSE06": 0.06}, "methods_spread_percent_of_r²SCAN's": 7, "methods_agree_on_the_cells'_order": true, "rates": {"about": "log₁₀ of the rate a second of such a move, from each method's mean barrier, with an assumed prefactor of 10¹³ a second, no field, and the film and the charge unchanged. An error of 0.2 eV is 1.5 powers of ten at 400 °C.", "100 °C": {"r²SCAN": -63.3, "r²SCAN+rVV10": -63.0, "PBEsol": -60.9, "HSE06": -65.7, "DD-PBE0": -66.4, "r²SCAN's_slowest_and_fastest_cells": [-105.6, -29.2]}, "400 °C": {"r²SCAN": -29.3, "r²SCAN+rVV10": -29.2, "PBEsol": -28.0, "HSE06": -30.6, "DD-PBE0": -31.0, "r²SCAN's_slowest_and_fastest_cells": [-52.8, -10.4]}}, "by_cell": {"cell 1": {"search": "9 paths that a learned potential proposed, 1035 pulls (234 of them drawing together atoms of the film that had lost a bond) and 54 bands met 463 sites and 53 converged saddles, in 79,841 force calls, of which the last 4,936 gained little or nothing. It had gone on from a lower site that was found after it first ended.", "r²SCAN": {"lowest_site": {"film's_bonds_changed": {"broken": {"B–N": 10}, "made": {"B–B": 1, "B–N": 13}}, "neighbours_Å": "N 2.16, B 2.19, N 2.23, N 2.33, N 2.35, N 2.37, N 2.59, N 2.71, B 2.72", "guest's_Bader_charge_e": 1.9, "cell's_moment_μB": 1.0, "guest's_Hirshfeld_moment_μB": 0.75, "highest_filled_level": {"over_the_film's_valence_edge_eV": 1.01, "share_on_the_guest": 0.59}, "film's_strain_energy_eV": 0.5, "atoms_within_3.6_Å_of_the_guest_xyz": "N -0.33 -1.78 -1.19; B 1.88 0.91 0.69; N -0.99 1.52 1.29; N 1.06 2.08 -0.02; N 2.30 -0.37 -0.32; N 0.83 -2.03 0.91; N -2.45 -0.50 0.65; B -2.35 1.11 0.63; N -1.28 1.10 -2.12; B -1.84 1.77 -0.95; B 2.14 -1.74 0.15; B 0.10 -2.77 -0.25; B -0.38 2.71 0.56; B -0.24 1.30 2.52; B -1.96 -0.08 -2.50; B -3.14 -0.89 -0.49; B -1.00 -2.19 -2.37; N -1.21 3.07 -0.73; B -0.26 1.65 -3.06; B 1.04 -2.38 2.39; B 3.26 -0.12 -1.41; N 2.93 1.24 1.69"}, "highest_top": {"distance_from_the_lowest_site_Å": 5.2, "film's_bonds_changed_since_then": {"broken": {"B–N": 1}, "made": {"B–N": 1}}, "neighbours_Å": "N 2.14, N 2.18, B 2.20, N 2.25, N 2.51, N 3.00", "guest's_Bader_charge_e": 1.68, "cell's_moment_μB": 1.0, "guest's_Hirshfeld_moment_μB": 0.77, "lowest_empty_level": {"over_the_film's_valence_edge_eV": 1.47, "share_on_the_guest": 0.48}, "film's_strain_energy_eV": 1.39, "atoms_within_3.6_Å_of_the_guest_xyz": "N -0.94 1.61 1.05; N 1.94 -0.03 -1.00; B -0.73 2.04 -0.40; N -1.20 -0.79 1.74; B 1.11 -0.41 -2.12; B -1.10 0.67 2.12; B 1.99 1.37 -0.54; N 0.31 -1.64 -1.87; B 2.50 -1.05 -0.07; B 0.75 -2.54 -0.74; N 2.13 1.59 0.83; N -2.99 -0.27 -0.06; B -0.07 2.79 1.33; B -2.63 -1.32 0.99; N -1.64 2.20 -1.48; N 0.73 0.59 -3.02; N -0.12 -3.22 0.18; N 2.14 -2.41 -0.34; B -0.51 -1.59 2.83; N -0.04 3.40 -0.04; N 1.80 2.50 -1.55; N 3.26 -0.60 1.06; B 3.09 0.78 1.58"}, "hops": [{"top_eV": 2.69, "top_is": "the highest point of a pull or a band, as no saddle converged", "neighbours_at_the_top_Å": "N 2.05, N 2.07, N 2.15, B 2.35, N 2.81, N 2.83, B 2.92", "next_site_eV": 1.93, "neighbours_there_Å": "N 2.12, N 2.13, N 2.16, B 2.42, N 2.42, N 2.44", "guest_moves_Å": 1.7, "film's_largest_move_Å": 0.5}, {"top_eV": 2.55, "top_is": "the highest point of a pull or a band, as no saddle converged", "neighbours_at_the_top_Å": "N 2.07, N 2.30, B 2.33, N 2.35, N 2.46, N 2.77, B 2.81", "next_site_eV": 1.98, "neighbours_there_Å": "N 2.04, N 2.28, N 2.29, N 2.33, B 2.34, B 2.42, B 2.47, N 2.57", "guest_moves_Å": 0.8, "film's_largest_move_Å": 0.4}, {"top_eV": 4.61, "top_is": "the highest point of a pull or a band, as no saddle converged", "neighbours_at_the_top_Å": "N 2.13, N 2.13, B 2.27, N 2.27, N 2.33, B 2.34, N 2.51, N 2.87", "next_site_eV": 0.06, "neighbours_there_Å": "N 2.14, B 2.20, N 2.25, N 2.33, N 2.37, N 2.39, N 2.60, N 2.62, B 2.65", "guest_moves_Å": 2.4, "film's_largest_move_Å": 0.9, "lesser_sites_passed": 1}, {"top_eV": 5.03, "neighbours_at_the_top_Å": "N 2.14, N 2.18, B 2.20, N 2.25, N 2.51, N 3.00", "next_site_eV": 3.56, "neighbours_there_Å": "N 2.08, N 2.14, B 2.15, N 2.33, N 2.39, N 2.45", "guest_moves_Å": 7.6, "film's_largest_move_Å": 0.9, "lesser_sites_passed": 5}, {"top_eV": 4.18, "neighbours_at_the_top_Å": "N 2.02, N 2.06, N 2.23, N 2.27, B 2.32, N 2.39, B 2.42", "next_site_eV": 3.64, "neighbours_there_Å": "N 2.01, N 2.05, N 2.23, N 2.27, B 2.32, N 2.42, B 2.43", "guest_moves_Å": 0.9, "film's_largest_move_Å": 1.1, "lesser_sites_passed": 1}, {"top_eV": 4.88, "top_is": "the highest point of a pull or a band, as no saddle converged", "neighbours_at_the_top_Å": "N 2.00, B 2.06, B 2.14, N 2.14, N 2.15, N 2.24, N 2.27", "next_site_eV": 2.78, "neighbours_there_Å": "N 1.93, N 2.07, N 2.10, N 2.21, B 2.24, B 2.31", "guest_moves_Å": 2.9, "film's_largest_move_Å": 0.3, "lesser_sites_passed": 2}], "film's_bonds_changed_at_the_end": {"broken": {"B–N": 3}, "made": {"B–N": 1}}, "lasting_change_in_the_film_eV": -1.17}}, "cell 2": {"search": "6 paths that a learned potential proposed, 559 pulls (190 of them drawing together atoms of the film that had lost a bond) and 31 bands met 413 sites and 27 converged saddles, in 50,837 force calls, of which the last 409 gained little or nothing.", "r²SCAN": {"lowest_site": {"film's_bonds_changed": {"broken": {"B–N": 29}, "made": {"B–N": 30, "B–B": 2}}, "neighbours_Å": "N 1.94, N 1.94, N 2.13, N 2.24, B 2.39, N 2.59, B 2.71", "guest's_Bader_charge_e": 2.28, "cell's_moment_μB": 1.0, "guest's_Hirshfeld_moment_μB": 0.62, "highest_filled_level": {"over_the_film's_valence_edge_eV": 0.26, "share_on_the_guest": 0.44}, "lowest_empty_level": {"over_the_film's_valence_edge_eV": 1.67, "share_on_the_guest": 0.42}, "film's_strain_energy_eV": 0.54, "atoms_within_3.6_Å_of_the_guest_xyz": "N -1.55 1.16 -0.11; N -0.56 -1.54 1.03; N 0.72 0.31 1.99; N 2.13 0.12 -0.69; B 1.48 -0.69 -1.74; B 0.19 -1.13 2.14; N -1.13 -1.00 -2.11; N 0.96 -2.03 -1.31; B -0.53 -2.23 -1.45; B -2.79 0.39 -0.08; B 2.91 -0.72 0.20; B -0.32 -0.13 -3.01; B 2.44 1.60 -0.86; B -1.68 2.63 -0.24; B -1.21 -2.81 0.75; N 1.13 -0.10 -2.97; B 2.21 0.34 2.30; B -2.59 -0.60 -1.99; B -0.19 1.00 3.18; N -3.22 -0.90 -0.72; N -1.27 -3.20 -0.65; N -0.52 3.53 -0.34"}, "highest_top": {"distance_from_the_lowest_site_Å": 10.1, "film's_bonds_changed_since_then": {"broken": {"B–N": 11}, "made": {"B–N": 10}}, "neighbours_Å": "N 2.04, N 2.15, N 2.20, N 2.23, B 2.34, N 2.41", "guest's_Bader_charge_e": 1.94, "cell's_moment_μB": 3.0, "guest's_Hirshfeld_moment_μB": 1.11, "highest_filled_level": {"over_the_film's_valence_edge_eV": 0.47, "share_on_the_guest": 0.42}, "film's_strain_energy_eV": 3.49, "atoms_within_3.6_Å_of_the_guest_xyz": "N 1.13 0.55 -1.61; N -1.13 -0.72 -1.69; N 0.09 0.30 2.18; N 2.11 0.13 0.70; B 1.29 1.14 1.59; B 0.49 -0.85 -2.19; N 1.14 -1.79 -1.15; B 2.28 0.01 -0.81; B -1.69 -1.69 -0.67; B -1.39 0.54 2.03; N -0.79 -2.60 0.11; B 0.64 -2.81 -0.22; B 0.99 2.02 -1.87; B 0.49 -1.05 2.74; N -2.21 -0.65 1.99; N -2.03 1.71 1.51; B 2.51 -1.22 1.29; N 0.06 2.84 -1.23; B -2.37 0.26 -2.09; B 2.73 -1.59 -1.17; B -3.20 -0.62 0.91; N -3.07 -1.45 -0.22; N 1.66 2.48 1.93; N 1.91 -1.48 2.63"}, "hops": [{"top_eV": 5.17, "top_is": "the highest point of a pull or a band, as no saddle converged", "neighbours_at_the_top_Å": "N 2.04, N 2.07, N 2.11, N 2.21, N 2.26", "next_site_eV": 2.63, "neighbours_there_Å": "N 1.96, N 1.98, N 2.21, N 2.27, B 2.35, N 2.38, N 2.42", "guest_moves_Å": 3.5, "film's_largest_move_Å": 2.2, "lesser_sites_passed": 4}, {"top_eV": 5.1, "neighbours_at_the_top_Å": "N 1.99, N 2.00, N 2.17, B 2.34, N 2.35, N 2.35, N 2.63", "next_site_eV": 1.73, "neighbours_there_Å": "N 1.92, N 1.97, N 2.14, N 2.25", "guest_moves_Å": 2.1, "film's_largest_move_Å": 2.8, "lesser_sites_passed": 5}, {"top_eV": 5.66, "top_is": "the highest point of a pull or a band, as no saddle converged", "neighbours_at_the_top_Å": "N 1.87, N 2.03, N 2.37, N 2.38, B 2.40", "next_site_eV": 2.54, "neighbours_there_Å": "N 1.93, N 1.98, N 2.01, N 2.32, N 2.41, B 2.42, B 2.51", "guest_moves_Å": 1.0, "film's_largest_move_Å": 1.3, "lesser_sites_passed": 3}, {"top_eV": 4.36, "top_is": "the highest point of a pull or a band, as no saddle converged", "neighbours_at_the_top_Å": "N 1.92, N 1.94, N 1.97", "next_site_eV": 1.78, "neighbours_there_Å": "N 1.90, N 2.02, N 2.02, B 2.59, N 2.70, N 2.81, B 2.83", "guest_moves_Å": 2.4, "film's_largest_move_Å": 1.1}, {"top_eV": 5.89, "neighbours_at_the_top_Å": "N 2.00, N 2.20, B 2.22, B 2.25, N 2.26, N 2.35, N 2.55, N 2.82", "next_site_eV": 0.11, "neighbours_there_Å": "N 1.94, N 1.97, N 2.07, N 2.13, B 2.23", "guest_moves_Å": 2.6, "film's_largest_move_Å": 2.1, "lesser_sites_passed": 2}, {"top_eV": 8.78, "top_is": "the highest point of a pull or a band, as no saddle converged", "neighbours_at_the_top_Å": "N 2.04, N 2.15, N 2.20, N 2.23, B 2.34, N 2.41", "next_site_eV": 7.29, "neighbours_there_Å": "N 1.98, N 2.07, N 2.20, N 2.21, N 2.27, B 2.40, N 2.46", "guest_moves_Å": 4.0, "film's_largest_move_Å": 1.3}], "film's_bonds_changed_at_the_end": {"broken": {"B–N": 11}, "made": {"B–N": 11}}, "lasting_change_in_the_film_eV": 1.68}}, "cell 3": {"search": "4 paths that a learned potential proposed, 527 pulls (173 of them drawing together atoms of the film that had lost a bond) and 13 bands met 248 sites and 50 converged saddles, in 29,999 force calls, of which the last 8,269 gained little or nothing.", "r²SCAN": {"lowest_site": {"film's_bonds_changed": {"broken": {"B–N": 6}, "made": {"B–N": 7, "B–B": 1}}, "neighbours_Å": "N 2.10, N 2.10, N 2.13, N 2.23, B 2.25, N 2.46", "guest's_Bader_charge_e": 1.85, "cell's_moment_μB": 1.0, "guest's_Hirshfeld_moment_μB": 0.64, "highest_filled_level": {"over_the_film's_valence_edge_eV": 0.79, "share_on_the_guest": 0.45}, "film's_strain_energy_eV": 0.7, "atoms_within_3.6_Å_of_the_guest_xyz": "N 0.40 -1.77 1.05; N 1.19 1.73 -0.05; N 1.51 -0.11 -1.51; N -0.96 -1.74 -1.01; B 0.18 -0.54 2.18; N -1.10 2.06 0.77; B -0.79 -2.31 0.40; B 1.71 1.33 -1.43; B 0.29 2.60 0.70; B 2.35 1.23 0.78; B 2.61 -0.64 -0.74; B -2.17 1.88 -0.25; N -1.26 -0.69 2.56; B -2.20 -1.51 1.84; B -1.64 1.86 2.12; N 3.28 0.32 0.18; B -2.44 -1.81 -1.37; B -0.38 -2.52 -2.16; N 1.26 -0.37 3.21; B 1.24 -2.75 1.75; N -2.05 2.43 -1.57; B -1.36 1.85 -2.72; N 2.39 1.60 2.16"}, "highest_top": {"distance_from_the_lowest_site_Å": 10.0, "film's_bonds_changed_since_then": {"broken": {"B–N": 2}, "made": {"B–N": 2}}, "neighbours_Å": "N 2.13, N 2.18, B 2.20, N 2.27, N 2.29, N 2.46, N 2.83", "guest's_Bader_charge_e": 1.86, "cell's_moment_μB": 1.0, "guest's_Hirshfeld_moment_μB": 0.74, "highest_filled_level": {"over_the_film's_valence_edge_eV": 1.11, "share_on_the_guest": 0.46}, "lowest_empty_level": {"over_the_film's_valence_edge_eV": 2.02, "share_on_the_guest": 0.54}, "film's_strain_energy_eV": 2.75, "atoms_within_3.6_Å_of_the_guest_xyz": "N 0.53 -1.11 1.74; N 0.55 -1.84 -1.02; B -1.16 1.77 -0.60; N 2.23 -0.32 -0.30; N -0.77 1.08 -1.86; N -0.70 1.64 1.70; B 1.98 -1.75 -0.59; B 1.18 -0.04 2.47; B -1.35 -0.11 -2.40; B 0.25 2.53 1.10; N -1.19 -2.46 0.72; B -0.02 -2.85 -0.15; N -0.15 2.85 -0.23; B -0.46 -2.07 1.99; B 0.71 -1.47 -2.52; N -2.49 1.79 0.02; N 1.61 -0.21 -2.60; B 2.59 0.16 -1.67; B -2.10 1.88 1.37; N 2.37 0.59 1.98; B 3.07 0.21 0.79; B -0.78 1.02 3.01; N -0.46 -0.76 -3.37; N -2.73 -0.40 -2.15"}, "hops": [{"top_eV": 1.16, "neighbours_at_the_top_Å": "N 2.06, N 2.13, N 2.16, N 2.50, B 2.66, N 2.69", "next_site_eV": 0.31, "neighbours_there_Å": "N 2.02, B 2.18, N 2.18, N 2.31, N 2.45, N 2.57", "guest_moves_Å": 2.0, "film's_largest_move_Å": 0.6, "lesser_sites_passed": 1}, {"top_eV": 2.16, "top_is": "the highest point of a pull or a band, as no saddle converged", "neighbours_at_the_top_Å": "N 2.01, N 2.07, B 2.11, N 2.27, N 2.41, B 2.42, N 2.56", "next_site_eV": 0.41, "neighbours_there_Å": "N 1.91, N 1.96, N 2.05, N 2.24, N 2.25, N 2.43, B 2.47", "guest_moves_Å": 2.3, "film's_largest_move_Å": 0.8, "lesser_sites_passed": 3}, {"top_eV": 1.87, "neighbours_at_the_top_Å": "N 1.91, N 2.15, N 2.27, B 2.32, N 2.34, B 2.40, N 2.66, B 2.73", "next_site_eV": 0.11, "neighbours_there_Å": "N 2.11, N 2.14, N 2.25, B 2.26, N 2.32", "guest_moves_Å": 3.6, "film's_largest_move_Å": 0.8, "lesser_sites_passed": 4}, {"top_eV": 1.87, "top_is": "the highest point of a pull or a band, as no saddle converged", "neighbours_at_the_top_Å": "N 2.15, N 2.19, N 2.29, N 2.39, B 2.40, N 2.43, N 2.53", "next_site_eV": 1.13, "neighbours_there_Å": "N 1.99, N 2.18, N 2.22, N 2.23, B 2.28, B 2.47, N 2.48, N 2.61", "guest_moves_Å": 2.5, "film's_largest_move_Å": 1.5, "lesser_sites_passed": 3}, {"top_eV": 2.87, "neighbours_at_the_top_Å": "N 2.11, N 2.18, N 2.21, B 2.37, N 2.39, N 2.66", "next_site_eV": 1.53, "neighbours_there_Å": "N 2.01, N 2.27, B 2.29, N 2.36, N 2.36, N 2.38, B 2.45, N 2.58, B 2.70", "guest_moves_Å": 4.4, "film's_largest_move_Å": 1.6, "lesser_sites_passed": 5}, {"top_eV": 3.12, "neighbours_at_the_top_Å": "N 2.13, N 2.18, B 2.20, N 2.27, N 2.29, N 2.46, N 2.83", "next_site_eV": 2.62, "neighbours_there_Å": "N 2.08, N 2.21, N 2.24, N 2.27, B 2.29, N 2.35, N 2.85", "guest_moves_Å": 1.7, "film's_largest_move_Å": 1.5, "lesser_sites_passed": 2}], "film's_bonds_changed_at_the_end": {"broken": {"B–N": 2}, "made": {"B–N": 2}}, "lasting_change_in_the_film_eV": 2.02}}}, "doubts": ["Some of these results are doubtful; see the notes after them."], "notes_on_the_results": {"doubts": ["In cell 1 the guest leaves the film damaged, so a lower way probably exists, which may be a collective one.", "At the highest top in cell 2, in PBEsol, a hole lies in the film, or in a new bond between its anions.", "At the highest top in cell 2, in r²SCAN, r²SCAN+rVV10, HSE06 and DD-PBE0, much of the spin lies in the film, away from the guest.", "At the highest top in cell 2, the state in r²SCAN, r²SCAN+rVV10, PBEsol, HSE06 and DD-PBE0 has a moment of about 3 μB, but the structure was found with 1.", "The highest top in cell 2 is the highest point of a pull or a band, as no saddle converged, so it's rough.", "In cell 2 a clearly lower chain also goes 10 Å, but was followed only as far as a shallow site, so the barrier may be too high.", "The search in cell 2 was still finding lower chains or sites near its end.", "In cell 3 the guest leaves the film damaged, so a lower way probably exists, which may be a collective one."]}, "run_times": ["further relaxations at one charge, in r²SCAN at the searches' cutoff, in our DFT code, 3 runs (133 atoms): 127 to 174 s each on one H100.", "a stretch of the search for hops, in r²SCAN at the searches' cutoff, in our DFT code, 17 runs (133 atoms): 477 to 4,232 s each on one H100.", "searches for saddles and their ends with a learned potential, and not DFT, 8 runs (133 atoms): 344 to 843 s each on one shared H100.", "saddles from proposed paths, in r²SCAN at the searches' cutoff, in our DFT code, 4 runs (133 atoms): 344 to 546 s each on one H100.", "bands that could complete a lower chain, in r²SCAN at the searches' cutoff, in our DFT code, 5 runs (133 atoms): 51 to 168 s each on one H100.", "relaxations of the film with the guest taken out, in r²SCAN at the searches' cutoff, in our DFT code, 4 runs (132 atoms): 455 to 1,506 s each on 4 vCPUs (AMD EPYC 9755, Intel Xeon).", "single points in r²SCAN, with the search for lower states, in our DFT code, 13 runs (132 to 133 atoms): 77 to 777 s each on 8 vCPUs (AMD EPYC 9755).", "single points in r²SCAN, then r²SCAN+rVV10, then PBEsol, with the search for lower states, in our DFT code, 7 runs (133 atoms): 155 to 449 s each on 8 vCPUs (AMD EPYC 9755).", "single points in HSE06, then DD-PBE0, with the search for lower states, in our DFT code, 7 runs (133 atoms): 24 to 36 s each on one H100."]}